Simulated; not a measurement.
{"material": "Mo₀.₂₅W₀.₇₅S₂ on SnS", "family": "stacked monolayers of unlike semiconductors", "design": {"first": "SnS", "second": "Mo0.25W0.75S2"}, "what": "The band offsets of one monolayer on another. The barrier for an electron is the second sheet's conduction edge less the first's, and for a hole the first's valence edge less the second's. Where a sheet's two faces are of different elements, the one named last faces the other sheet. A polar sheet's free structure may be given either way up. No sheet's stability was tested. Structures are Cartesian, in Å.", "method": "Each free sheet is relaxed in r²SCAN+rVV10 within its structure type, after a rough relaxation in PBEsol. Its band edges against the vacuum are HSE06's, with r²SCAN's shift by spin–orbit coupling. A slightly strained common cell, relaxed in r²SCAN+rVV10, adds the dipole that joining makes. It stands for a twisted or incommensurate stack, on which the spacing and binding depend. The sheets' mixing of states and screening of each other are left out, as are excitons, and an alloy is one ordered cell. All is in VASP, without spin polarisation.", "check_against_measurements": {"summary": "No barrier for electrons was scored against a measurement in this family. Five between dichalcogenides of Mo, W or Pt were missed by 0.07 eV on average (Baranowski 2017, Li 2021, Catanzaro 2023, Zhao 2024, Zhang 2025). The one that was found for another sheet, from MoS₂ into BN, is converted from two measurements for holes that disagree (Xing 2020, Huberich 2026), and the calculation is 1.3 eV under their mean. The barrier for holes failed its check, mostly through doubtful measurements that it missed by up to 2.8 eV, as from WSe₂ into SnS₂ (Zribi 2019). It was 0.4 to 0.5 eV too small into BN from three dichalcogenides (Ulstrup 2019, Sushko 2020, Magorrian 2022), and 0.4 too large from MoSe₂ into PbI₂ (Xiao 2020). From WS₂ into GaS it is 0.97 eV, against 0.58 for stoichiometric GaS and 0.92 for a sulphur-poor film (Lu 2021). The least change below is a guess from those misses. No binding energy was checked.", "properties": {"barrier for electrons": {"bar": "unchecked", "least_change_taken_as_resolved": "0.6 eV"}}, "failed": {"barrier for holes": "an error in a change of 1.12 eV, against a bar of 0.35 and 1.07 for predicting no change, mostly through three doubtful measurements among nine"}}, "first": {"name": "SnS", "formula": "SnS", "structure_type": "puckered, like black phosphorus", "edges_against_the_facing_vacuum_eV": {"r2SCAN": {"valence": -4.925, "conduction": -3.03}, "HSE06": {"valence": -5.128, "conduction": -2.912}, "HSE06_with_spin_orbit_shift": {"valence": -5.123, "conduction": -2.997}}, "edges_in_this_cell's_zone": ["0.56 Å⁻¹ from Γ", "0.66 Å⁻¹ from Γ"], "gap_eV": 2.126, "least_direct_gap_eV": 2.324, "vacuum_rise_from_far_to_facing_side_eV": -0.0, "before_relaxing": {"symbols": ["Sn", "S", "Sn", "S"], "cell": [[4.026, 0.0, 0.0], [0.0, 4.4408, 0.0], [0.0, 0.0, 16.5864]], "positions": [[0.0, 0.177632, 9.5864], [2.013, 2.042768, 9.5864], [2.013, 2.398032, 7.0], [0.0, -0.177632, 7.0]]}, "relaxed": {"symbols": ["Sn", "S", "Sn", "S"], "cell": [[3.966142, 0.0, 0.0], [0.0, 4.347258, 0.0], [0.0, 0.0, 16.953471]], "positions": [[0.0, 0.215361, 9.953471], [1.983071, 1.958268, 9.53263], [1.983071, 2.38899, 7.0], [0.0, 4.131897, 7.420841]]}}, "second": {"name": "Mo0.25W0.75S2", "formula": "MoW3S8", "structure_type": "trigonal prisms, with the metals ordered in a 2×2 cell", "edges_against_the_facing_vacuum_eV": {"r2SCAN": {"valence": -5.96, "conduction": -4.065}, "HSE06": {"valence": -6.17, "conduction": -3.912}, "HSE06_with_spin_orbit_shift": {"valence": -5.996, "conduction": -3.948}}, "edges_in_this_cell's_zone": ["K", "K"], "gap_eV": 2.048, "least_direct_gap_eV": 2.048, "vacuum_rise_from_far_to_facing_side_eV": -0.0, "before_relaxing": {"symbols": ["S", "Mo", "S", "S", "W", "S", "S", "W", "S", "S", "W", "S"], "cell": [[6.3142, 0.0, 0.0], [-3.1571, 5.468258, 0.0], [0.0, 0.0, 17.153204]], "positions": [[-0.0, 1.822753, 7.0], [0.0, 0.0, 8.576602], [-0.0, 1.822753, 10.153204], [-1.57855, 4.556881, 7.0], [-1.57855, 2.734129, 8.576602], [-1.57855, 4.556881, 10.153204], [3.1571, 1.822753, 7.0], [3.1571, 0.0, 8.576602], [3.1571, 1.822753, 10.153204], [1.57855, 4.556881, 7.0], [1.57855, 2.734129, 8.576602], [1.57855, 4.556881, 10.153204]]}, "relaxed": {"symbols": ["S", "Mo", "S", "S", "W", "S", "S", "W", "S", "S", "W", "S"], "cell": [[6.348721, 0.0, 0.0], [-3.17436, 5.498154, 0.0], [0.0, 0.0, 17.122658]], "positions": [[-0.0, 1.835131, 7.0], [-0.0, 0.0, 8.561329], [-0.0, 1.835131, 10.122658], [-1.58509, 4.580588, 7.0], [-1.58176, 2.752206, 8.561329], [-1.58509, 4.580588, 10.122658], [3.17436, 1.832718, 7.002283], [-0.0, 5.491895, 8.561329], [3.17436, 1.832718, 10.120376], [1.58509, 4.580588, 7.0], [1.58176, 2.752206, 8.561329], [1.58509, 4.580588, 10.122658]]}}, "alignment": "type II, with electrons in Mo₀.₂₅W₀.₇₅S₂ and holes in SnS, 1.27 eV apart", "barriers_from_first_into_second_eV": {"electron": -0.856, "hole": 0.777}, "stack": {"principal_strains": [[0.0274, -0.0197], [0.0209, -0.0253]], "spacing_A": 3.338, "rigid_binding_meV_per_A2": 19.17, "rise_of_second_sheet_by_the_dipole_eV": 0.096, "before_relaxing": {"symbols": ["Sn", "S", "Sn", "S", "Sn", "S", "Sn", "S", "Sn", "S", "Sn", "S", "Sn", "S", "Sn", "S", "Sn", "S", "Sn", "S", "Sn", "S", "Sn", "S", "Sn", "S", "Sn", "S", "Sn", "S", "Sn", "S", "Sn", "S", "Sn", "S", "Sn", "S", "Sn", "S", "Sn", "S", "Sn", "S", "Sn", "S", "Sn", "S", "S", "Mo", "S", "S", "W", "S", "S", "W", "S", "S", "W", "S", "S", "Mo", "S", "S", "W", "S", "S", "W", "S", "S", "W", "S", "S", "Mo", "S", "S", "W", "S", "S", "W", "S", "S", "W", "S", "S", "Mo", "S", "S", "W", "S", "S", "W", "S", "S", "W", "S", "S", "Mo", "S", "S", "W", "S", "S", "W", "S", "S", "W", "S", "S", "Mo", "S", "S", "W", "S", "S", "W", "S", "S", "W", "S"], "cell": [[12.87076, 0.0, 0.0], [-3.768317, 16.191457, 0.0], [0.0, 0.0, 23.955129]], "positions": [[0.603989, 12.143593, 9.953471], [2.2588, 10.119661, 9.53263], [2.683874, 10.119661, 7.0], [4.469169, 12.143593, 7.420841], [4.894243, 12.143593, 9.953471], [6.549053, 10.119661, 9.53263], [6.974127, 10.119661, 7.0], [8.759422, 12.143593, 7.420841], [9.184496, 12.143593, 9.953471], [-2.031453, 10.119661, 9.53263], [-1.606379, 10.119661, 7.0], [0.178915, 12.143593, 7.420841], [0.473505, 8.095729, 9.953471], [2.128316, 6.071796, 9.53263], [2.55339, 6.071796, 7.0], [4.338684, 8.095729, 7.420841], [4.763758, 8.095729, 9.953471], [6.418569, 6.071796, 9.53263], [6.843643, 6.071796, 7.0], [8.628938, 8.095729, 7.420841], [9.054012, 8.095729, 9.953471], [10.708822, 6.071796, 9.53263], [11.133896, 6.071796, 7.0], [0.048431, 8.095729, 7.420841], [0.343021, 4.047864, 9.953471], [1.997832, 2.023932, 9.53263], [2.422906, 2.023932, 7.0], [4.2082, 4.047864, 7.420841], [4.633274, 4.047864, 9.953471], [6.288085, 2.023932, 9.53263], [6.713159, 2.023932, 7.0], [8.498453, 4.047864, 7.420841], [8.923527, 4.047864, 9.953471], [10.578338, 2.023932, 9.53263], [11.003412, 2.023932, 7.0], [-0.082053, 4.047864, 7.420841], [0.212537, 0.0, 9.953471], [-1.900969, 14.167525, 9.53263], [-1.475895, 14.167525, 7.0], [4.077716, 0.0, 7.420841], [4.50279, 0.0, 9.953471], [2.389284, 14.167525, 9.53263], [2.814358, 14.167525, 7.0], [8.367969, 0.0, 7.420841], [8.793043, 0.0, 9.953471], [6.679537, 14.167525, 9.53263], [7.104611, 14.167525, 7.0], [12.658223, 0.0, 7.420841], [6.439557, 9.162885, 16.955129], [6.378295, 10.964305, 15.3938], [6.439557, 9.162885, 13.832471], [8.137933, 6.467863, 16.955129], [8.073522, 8.262657, 15.3938], [8.137933, 6.467863, 13.832471], [3.221787, 9.165254, 16.952846], [6.561629, 5.573296, 15.3938], [3.221787, 9.165254, 13.834753], [4.924481, 6.467863, 16.955129], [4.86682, 8.262657, 15.3938], [4.924481, 6.467863, 13.832471], [9.840789, 3.765733, 16.955129], [9.779527, 5.567152, 15.3938], [9.840789, 3.765733, 13.832471], [11.539166, 1.07071, 16.955129], [11.474754, 2.865505, 15.3938], [11.539166, 1.07071, 13.832471], [6.623019, 3.768102, 16.952846], [9.962861, 0.176144, 15.3938], [6.623019, 3.768102, 13.834753], [8.325713, 1.07071, 16.955129], [8.268053, 2.865505, 15.3938], [8.325713, 1.07071, 13.832471], [0.004177, 9.162885, 16.955129], [-0.057085, 10.964305, 15.3938], [0.004177, 9.162885, 13.832471], [1.702554, 6.467863, 16.955129], [1.638142, 8.262657, 15.3938], [1.702554, 6.467863, 13.832471], [9.657167, 9.165254, 16.952846], [0.126249, 5.573296, 15.3938], [9.657167, 9.165254, 13.834753], [11.359861, 6.467863, 16.955129], [-1.568559, 8.262657, 15.3938], [11.359861, 6.467863, 13.832471], [3.405409, 3.765733, 16.955129], [3.344148, 5.567152, 15.3938], [3.405409, 3.765733, 13.832471], [5.103786, 1.07071, 16.955129], [5.039374, 2.865505, 15.3938], [5.103786, 1.07071, 13.832471], [0.187639, 3.768102, 16.952846], [3.527481, 0.176144, 15.3938], [0.187639, 3.768102, 13.834753], [1.890333, 1.07071, 16.955129], [1.832673, 2.865505, 15.3938], [1.890333, 1.07071, 13.832471], [3.038325, 14.560038, 16.955129], [6.74538, 0.17, 15.3938], [3.038325, 14.560038, 13.832471], [4.736701, 11.865015, 16.955129], [4.67229, 13.65981, 15.3938], [4.736701, 11.865015, 13.832471], [-0.179445, 14.562407, 16.952846], [3.160397, 10.970449, 15.3938], [-0.179445, 14.562407, 13.834753], [1.523249, 11.865015, 16.955129], [1.465588, 13.65981, 15.3938], [1.523249, 11.865015, 13.832471], [9.473704, 14.560038, 16.955129], [0.31, 0.17, 15.3938], [9.473704, 14.560038, 13.832471], [-1.698678, 11.865015, 16.955129], [-1.76309, 13.65981, 15.3938], [-1.698678, 11.865015, 13.832471], [6.255934, 14.562407, 16.952846], [9.595777, 10.970449, 15.3938], [6.255934, 14.562407, 13.834753], [7.958629, 11.865015, 16.955129], [7.900968, 13.65981, 15.3938], [7.958629, 11.865015, 13.832471]]}, "relaxed": {"symbols": ["Sn", "S", "Sn", "S", "Sn", "S", "Sn", "S", "Sn", "S", "Sn", "S", "Sn", "S", "Sn", "S", "Sn", "S", "Sn", "S", "Sn", "S", "Sn", "S", "Sn", "S", "Sn", "S", "Sn", "S", "Sn", "S", "Sn", "S", "Sn", "S", "Sn", "S", "Sn", "S", "Sn", "S", "Sn", "S", "Sn", "S", "Sn", "S", "S", "Mo", "S", "S", "W", "S", "S", "W", "S", "S", "W", "S", "S", "Mo", "S", "S", "W", "S", "S", "W", "S", "S", "W", "S", "S", "Mo", "S", "S", "W", "S", "S", "W", "S", "S", "W", "S", "S", "Mo", "S", "S", "W", "S", "S", "W", "S", "S", "W", "S", "S", "Mo", "S", "S", "W", "S", "S", "W", "S", "S", "W", "S", "S", "Mo", "S", "S", "W", "S", "S", "W", "S", "S", "W", "S"], "cell": [[12.87076, 0.0, 0.0], [-3.768317, 16.191457, 0.0], [0.0, 0.0, 23.395447]], "positions": [[0.574004, 12.180399, 9.920613], [2.257647, 10.09226, 9.566328], [2.661527, 10.144946, 7.015129], [4.474397, 12.109727, 7.339234], [4.873504, 12.193585, 9.874799], [6.564912, 10.100166, 9.551611], [6.968292, 10.149107, 7.007632], [8.774318, 12.109191, 7.383312], [9.195244, 12.183402, 9.92293], [-2.011908, 10.075668, 9.563357], [-1.620244, 10.145929, 7.014911], [0.180427, 12.110153, 7.375553], [0.463684, 8.110092, 9.91813], [2.163525, 6.035209, 9.539014], [2.551636, 6.103263, 7.0], [4.343316, 8.068758, 7.394234], [4.760099, 8.135917, 9.934091], [6.442383, 6.054855, 9.554749], [6.833722, 6.104599, 7.006942], [8.63891, 8.063851, 7.377781], [9.025515, 8.122412, 9.92069], [10.709698, 6.037279, 9.548511], [11.118031, 6.104009, 7.003172], [0.057361, 8.058737, 7.380855], [0.322223, 4.097307, 9.873446], [2.01379, 2.00311, 9.551299], [2.417001, 2.052627, 7.007132], [4.222903, 4.013442, 7.381164], [4.641614, 4.086924, 9.919564], [6.307943, 1.980301, 9.562363], [6.699926, 2.049874, 7.014121], [8.500373, 4.014381, 7.375608], [8.89402, 4.084608, 9.920596], [10.578483, 1.997063, 9.56608], [10.981686, 2.049858, 7.014947], [-0.076065, 4.014624, 7.337629], [0.20803, 0.04109, 9.934839], [-1.877318, 14.1513, 9.554484], [-1.4859, 14.200457, 7.006883], [0.319504, 16.15942, 7.378274], [4.47555, 0.0287, 9.921564], [2.390416, 14.133265, 9.549334], [2.797998, 14.199616, 7.003831], [4.609647, 16.153216, 7.377949], [8.782167, 0.015586, 9.915582], [6.714551, 14.130093, 9.539289], [7.102434, 14.19844, 7.000572], [8.893889, 16.163961, 7.395158], [6.446012, 9.148216, 16.381196], [6.371221, 10.963474, 14.831886], [6.442973, 9.160532, 13.247912], [8.141272, 6.466071, 16.37084], [8.07042, 8.267691, 14.808253], [8.144004, 6.462416, 13.239459], [3.227093, 9.151948, 16.382259], [6.554693, 5.579151, 14.807778], [3.227791, 9.164407, 13.253049], [4.928664, 6.458917, 16.375509], [4.860798, 8.263152, 14.812929], [4.92357, 6.458091, 13.243357], [9.839899, 3.769536, 16.387367], [9.777834, 5.574371, 14.812697], [9.854399, 3.761026, 13.261388], [11.544052, 1.058238, 16.384485], [11.468483, 2.869439, 14.833383], [11.543121, 1.071657, 13.251192], [6.622809, 3.77162, 16.37753], [9.956294, 0.183689, 14.814114], [6.623533, 3.765154, 13.246945], [8.329892, 1.069495, 16.378711], [8.260567, 2.878696, 14.819714], [8.33194, 1.080485, 13.254336], [0.009032, 9.164666, 16.377961], [-0.063444, 10.976607, 14.818302], [0.010407, 9.175692, 13.25265], [1.704501, 6.469298, 16.378188], [1.631487, 8.272282, 14.812945], [1.699557, 6.464362, 13.247198], [9.662566, 9.161615, 16.373128], [0.119028, 5.57896, 14.821278], [9.664916, 9.167336, 13.25161], [11.362917, 6.469724, 16.378466], [-1.570668, 8.271893, 14.81077], [-1.501716, 6.462508, 13.243707], [3.406749, 3.76523, 16.388138], [3.335272, 5.570358, 14.815124], [3.394738, 3.757929, 13.260479], [5.107753, 1.067152, 16.375735], [5.029334, 2.875867, 14.817721], [5.110027, 1.073463, 13.249792], [0.190853, 3.767282, 16.394025], [3.524104, 0.179353, 14.809028], [0.19266, 3.755331, 13.282308], [1.895962, 1.053514, 16.381512], [1.824807, 2.865967, 14.832565], [1.893294, 1.066515, 13.248575], [3.043193, 14.56373, 16.378306], [6.744263, 0.178375, 14.810864], [3.04917, 14.556449, 13.243451], [4.738067, 11.864184, 16.395447], [4.66574, 13.665829, 14.820395], [4.741209, 11.851657, 13.278886], [-0.173787, 14.559074, 16.369046], [3.153801, 10.972158, 14.832332], [-0.17087, 14.556219, 13.2428], [1.521921, 11.866581, 16.38625], [1.464307, 13.667967, 14.812264], [1.536832, 11.857655, 13.260395], [9.479194, 14.553702, 16.374995], [0.304924, 0.169753, 14.81254], [9.474144, 14.552315, 13.242809], [-1.699493, 11.869204, 16.378886], [-1.768947, 13.666877, 14.807735], [-1.700003, 11.86411, 13.24256], [6.260801, 14.560859, 16.376268], [9.586331, 10.979598, 14.816295], [6.255706, 14.557267, 13.250003], [7.960493, 11.862042, 16.387317], [7.892395, 13.663223, 14.81411], [7.946924, 11.85395, 13.259357]]}}, "run_times": ["r²SCAN+rVV10 relaxation of a free sheet in VASP, on 8×8 k-points (4 atoms): 1,563 s on 16 vCPUs (AMD EPYC).", "r²SCAN and HSE06 bands of a free sheet in VASP, on 12×12 k-points (4 atoms): 526 s on 16 vCPUs (AMD EPYC).", "r²SCAN bands of a free sheet with spin–orbit coupling in VASP, on 36×36 k-points (4 atoms): 2,094 s on 16 vCPUs (AMD EPYC).", "r²SCAN+rVV10 relaxation of a free sheet in VASP, on 5×5 k-points (12 atoms): 1,694 s on 16 vCPUs (AMD EPYC).", "r²SCAN and HSE06 bands of a free sheet in VASP, on 6×6 k-points (12 atoms): 238 s on 60 vCPUs (Intel Xeon).", "r²SCAN bands of a free sheet with spin–orbit coupling in VASP, on 6×6 k-points (12 atoms): 165 s on 60 vCPUs (Intel Xeon).", "r²SCAN+rVV10 search for the stack's spacing in VASP, on 2×2 k-points (120 atoms): 11,472 s on 60 vCPUs (AMD EPYC).", "r²SCAN+rVV10 relaxation of the stack in VASP, on 2×2 k-points, 2 runs (120 atoms): 2,715 to 5,657 s each on 60 vCPUs (AMD EPYC).", "r²SCAN+rVV10 energy and dipole of the stack in VASP, on 2×2 k-points (120 atoms): 1,979 s on 60 vCPUs (AMD EPYC).", "r²SCAN+rVV10 energy and dipole of the stack's lower sheet in VASP, on 2×2 k-points (48 atoms): 1,266 s on 60 vCPUs (Intel Xeon).", "r²SCAN+rVV10 energy and dipole of the stack's upper sheet in VASP, on 2×2 k-points (72 atoms): 1,293 s on 60 vCPUs (AMD EPYC)."]}